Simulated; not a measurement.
{"formula": "Mn3Cr2Ge3O12", "space_group": "Ia-3d", "property": "magnetocrystalline anisotropy and orbital moments", "method": {"name": "r²SCAN with spin–orbit coupling, by second variation with a local stand-in for r²SCAN's exchange–correlation kernel in the spins' response", "program": "dft", "known_error": "We haven't tested its orbital moments against measurements."}, "notes": ["The crystal and its order are cubic, so to second order in the coupling no direction is favoured. The fourth-order constant that is left isn't calculated.", "Orbital moments are means over a site's atoms, within atomic spheres, in second variation, and positive where parallel to the atom's spin.", "The finest k-mesh has 27 points, with 453 empty bands and a smearing of 0.05 eV.", "The remaining notes are on the crystal's structure and ground state.", "In our tests on oxides, the gap in r²SCAN with a U missed measured ones by 0.5 eV on average, and was about as often too wide as too narrow.", "r²SCAN+U can choose the wrong magnetic order, or give one to a crystal that really has none."], "structure": {"cell": {"a": 12.048}, "sites": [["Mn", "24c", 0.125, 0, 0.25], ["Cr", "16a", 0, 0, 0], ["Ge", "24d", 0.375, 0, 0.25], ["O", "96h", 0.03, 0.0532, 0.6527]], "relaxed_in": "r²SCAN+U (U = 1.7 eV on Mn and 1 eV on Cr)", "starting_structure": "a measured one from the Crystallography Open Database"}, "values": {"anisotropy_constant_MJ_per_m3": null, "spin_magnetisation_T": 1.12, "orbital_moments_μB": {"spins along a": {"Cr": -0.026}}}, "measured": ["Measured: saturation moment per atom 0.51 μB (garnet, extrapolated to 0 K; not saturated at 60 kOe)."], "ground_state": {"method": "r²SCAN+U", "program": "dft", "energy_above_hull_meV_per_atom": 10, "magnetic_order": "ferromagnetic"}, "notes_on_the_results": {"notes": ["Spin–orbit coupling is added to the collinear state by second variation. In r²SCAN the spin moments within atomic spheres are Mn 4.38, Cr 2.45, O 0.05 μB. This calculation leaves out the U, so its moments and gap differ from the ground state's. Without spin–orbit coupling, and on a rough k-mesh, the gap is about 2.1 eV."]}, "run_times": {"this_property": ["r²SCAN single point with force-theorem magnetic anisotropy (80 atoms, 3×3×3 k-mesh, spin-polarised): 3.7 min on 16 vCPUs (AMD EPYC)."]}}